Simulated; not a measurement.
{"formula": "SrAg7Al5", "space_group": "Imm2", "property": "orbital make-up of the electronic states", "method": {"name": "r²SCAN, with Löwdin's projections of the states", "program": "our DFT code", "known_error": "In our tests on 61 crystals, our DFT code and VASP agreed within 0.05 eV on a centre and 1 point on a share nine times in ten, but another choice of orbitals often changes a share by 10 to 60% of itself, and typically moves a centre by 0.1 eV, or by 0.3 for an early metal's d and 0.7 for a metal's p."}, "notes": ["Our DFT code projects the states on free atoms' orbitals, made orthogonal by Löwdin's method, and our own script averages over energy, so counts and shares are approximate.", "A shell's centre is the mean energy of the middle 80% of its filled states, over all its element's atoms, and its marks are the means around their 10% and 90% points. Its count includes its share of the bonds, so a formally empty shell has one too.", "Energies are from the Fermi level, and states are counted down to −12 eV, or −17 for Al 3p. A shell may have gaps between its marks, so its centre is a mean and needn't be a level. Weight in a distant band can pull a mark far out, and the centre too.", "Densities of states are of both spins, and are converged to about 5%, except beside narrow peaks and in dips. Those at the Fermi level are averaged over about 0.1 eV, so beside a steep edge they take in its tail.", "The rest of the states lies in shells that aren't named, such as most elements' outer s, or in no orbital, as between the atoms. Most metals' empty p shells aren't projected on, so their neighbours' counts and shares take in part of that weight.", "The empty d shell of Sr is projected on for the shares, and not for the counts.", "The d shell of Sr is wide enough to take in part of the neighbours' states, so its weight at the Fermi level can be too high."], "structure": {"cell": {"a": 5.398, "b": 9.384, "c": 9.273}, "sites": [["Sr", "2a", 0, 0, 0], ["Ag", "2a", 0, 0, 0.3389], ["Ag", "2a", 0, 0, 0.6512], ["Ag", "2b", 0, 0.5, 0.2763], ["Ag", "4d", 0, 0.2873, 0.5075], ["Ag", "4d", 0, 0.3464, 0.9984], ["Al", "2b", 0, 0.5, 0.7315], ["Al", "8e", 0.2485, 0.2531, 0.2541]], "relaxed_in": "r²SCAN", "starting_structure": "a calculated one from the Alexandria database"}, "values": {"filled_shells": {"Ag 4d": {"electrons_per_atom": 9.8, "centre_eV": -5.42, "lower_mark_eV": -6.4, "upper_mark_eV": -4.2}, "Al 3p": {"electrons_per_atom": 2.7, "centre_eV": -3.57, "lower_mark_eV": -7.4, "upper_mark_eV": -0.7}}, "states_at_the_fermi_level_per_eV_per_atom": 0.28, "mean_states_per_eV_per_atom_in_ranges_from_the_fermi_level": {"−1.5 to 0 eV": 0.31, "−0.3 to 0 eV": 0.28, "0 to 0.3 eV": 0.29, "0 to 1.5 eV": 0.29}, "shares_at_the_fermi_level_percent": {"Al 3p": 40, "Sr 4d": 16, "Ag 4d": 9, "the rest": 35}, "states_at_the_fermi_level_per_eV_per_atom_of_its_element": {"Sr 4d": 0.58, "Ag 4d": 0.046, "Al 3p": 0.29}}, "ground_state": {"method": "r²SCAN", "program": "our DFT code", "energy_above_hull_meV_per_atom": 5, "magnetic_order": "none"}, "notes_on_the_results": {"notes": ["Within 1.5 eV of the Fermi level the density of states, per eV and atom and averaged over about 0.1 eV, is highest (0.34) at the lower end of that range. Within 1.5 eV of the Fermi level it is lowest (0.19) at +0.60 eV."]}, "run_times": {"this_property": ["Our DFT code, r²SCAN single point with density of states, 2 runs (13 atoms, 8×8×8 k-mesh, 14×14×14 k-mesh for the density of states): 87 to 99 s each on 16 vCPUs (AMD EPYC).", "Of these, the runs added for the analysis of the shells (methods run: r²SCAN) used 23 vCPU-minutes.", "Of these, the runs added for the analysis of the Fermi level (methods run: r²SCAN) used 26 vCPU-minutes.", "A calculation may also rest on runs that weren't added for it."]}}